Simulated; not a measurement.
{"formula": "GaAlS3", "space_group": "Pnma", "property": "relaxed structure and formation energy", "method": {"name": "r²SCAN", "program": "dft", "known_error": "On compounds other than oxides and halides in our tests, it missed measured formation enthalpies by 0.06 eV per atom and volumes by 1.6% on average. Its competing phases and elements may have used any of our builds. Put on one zero, their energies agreed within 0.13 meV per atom in nine of ten, but about one magnetic run in fifty ended in another state."}, "notes": ["A learned potential took the relaxation's first steps, and DFT finished it. No distortion of lower symmetry was looked for, except any that an order of spins or orbitals brings, so the crystal may be unstable against one.", "The hull is built from a list of measured and predicted phases of these elements, in the same method. Most of those were relaxed by a learned potential and then loosely by DFT, which in a few left the potential's cell as it was.", "A label such as S1 counts that element's sites, in the structure's order.", "The gap in r²SCAN is typically 20 to 30% too narrow, by our tests."], "structure": {"cell": {"a": 9.839, "b": 3.57, "c": 11.886}, "sites": [["Ga", "4c", 0.2359, 0.25, 0.2035], ["Al", "4c", 0.3972, 0.25, 0.8901], ["S", "4c", 0.2631, 0.25, 0.3938], ["S", "4c", 0.4056, 0.25, 0.6837], ["S", "4c", 0.427, 0.25, 0.0961]], "relaxed_in": "r²SCAN", "before_relaxation": {"source": "a guess, made by putting other elements into another crystal's structure, and relaxing or resizing it with learned potentials", "space_group": "Pnma", "cell": {"a": 9.83, "b": 3.577, "c": 11.909}, "sites": [["Ga", "4c", 0.2393, 0.25, 0.2054], ["Al", "4c", 0.3945, 0.25, 0.8918], ["S", "4c", 0.2649, 0.25, 0.3961], ["S", "4c", 0.4019, 0.25, 0.686], ["S", "4c", 0.4289, 0.25, 0.0967]]}}, "values": {"formation_energy_eV_per_atom": -1.035, "energy_above_hull_meV_per_atom": 0, "cohesive_energy_eV_per_atom": 4.09, "band_gap_eV": 3.22, "gap_is_direct": false, "least_direct_gap_eV": 3.23, "density_g_per_cm3": 3.07, "volume_Å3_per_atom": 20.88, "magnetic_order": "none", "dimensions_of_bonding": 3, "is_polar": false, "nearest_neighbours_Å": {"Ga–S": 2.27, "Al–S": 2.38}, "neighbours": {"Ga": "4 S (1 at 2.27 and 3 at 2.28 Å) [GaS₄ tetrahedron, angles 100 to 117°]", "Al": "6 S at 2.38 to 2.49 Å [AlS₆ octahedron, angles 81 to 97°]", "S1": "1 Ga at 2.28 Å and 2 Al at 2.38 Å", "S2": "2 Ga at 2.28 Å and 1 Al at 2.45 Å", "S3": "1 Ga at 2.27 Å and 3 Al (1 at 2.47 and 2 at 2.49 Å)"}, "shortest_distances_of_other_pairs_Å": {"Ga–Al": 3.13, "Ga–Ga": 3.57, "Al–Al": 3.57}, "lowest_mixture_of_other_formulas": [{"formula": "Al2S3", "space_group": "I4_1/amd", "share_of_atoms": 0.5, "formation_energy_eV_per_atom": -1.244, "structure_is_from": "the Materials Project"}, {"formula": "Ga2S3", "space_group": "Cc", "share_of_atoms": 0.5, "formation_energy_eV_per_atom": -0.813, "structure_is_from": "the Materials Project"}], "energy_above_that_mixture_meV_per_atom": -7}, "notes_on_the_results": {"notes": ["Through its 4 S, Ga shares edges with 2 Al, and corners with 2 Ga (Ga–S–Ga 103°) and 3 Al. Through its 6 S, Al shares edges with 2 Ga and 4 Al, and corners with 3 Ga.", "The formation energy is relative to α-Ga, fcc Al and orthorhombic S₈.", "Another structure of this formula, one from Alexandria in space group Cmc2_1, lies 11 meV per atom above the crystal.", "The relaxed crystal is itself among the listed phases, one built by analogy with a form of GaCrSe₃.", "No moments survive from a start with parallel spins.", "The band gap is indirect, from a point near k = (0, 0.08, 0) to Γ. At their nearest, the two edges' k-points lie 0.15 Å⁻¹ apart. The least direct gap lies at Γ. Here k is in the reciprocal axes of the conventional cell."]}, "run_times": {"relaxation_and_ground_state": ["The learned potential PET-MAD, first guess at the structure, which DFT may not use (20 atoms): 16 s on 4 vCPUs (AMD EPYC).", "r²SCAN single point, 2 runs (20 atoms): 20 s (24 k-points, spin-polarised) and 21 s (96 k-points) on 4 vCPUs (AMD EPYC).", "r²SCAN relaxation (20 atoms, 24 k-points, 6 steps): 10 s on 16 vCPUs (AMD EPYC).", "r²SCAN single point with band energies (20 atoms, 24 k-points, bands at 66 k-points): 12 s on 16 vCPUs (AMD EPYC).", "r²SCAN single point with band energies (20 atoms, 24 k-points, bands at 11 k-points): 16 s on 4 vCPUs (AMD EPYC).", "Together these used 11 vCPU-minutes."]}}